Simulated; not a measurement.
{"formula": "Sr2FeMoO6", "space_group": "C2/m", "property": "orbital make-up of the electronic states", "method": {"name": "r²SCAN+U (U = 2.5 eV on Fe and 2.7 eV on Mo), with Löwdin's projections of the states", "program": "our DFT code", "known_error": "In our tests on eleven compounds of Cr to Ni, VASP's U, which acts on other orbitals than our DFT code's, gave the d states 1 to 9 points more of the valence edge, in one made the lowest empty state another band's, and moved the d states' centre up by up to 0.4 eV and the anion's p down by up to 0.6 in the five where those were compared, while another choice of orbitals often changes a share by 10 to 60% of itself."}, "notes": ["Our DFT code projects the states on free atoms' orbitals, made orthogonal by Löwdin's method, and our own script averages over energy, so counts and shares are approximate.", "A shell's centre is the mean energy of the middle 80% of its filled states, over all its element's atoms, and its marks are the means around their 10% and 90% points. Its count includes its share of the bonds, so a formally empty shell has one too.", "What a shell has below the lowest energy that is counted, as in the 2s bands of N, O and F, is left out, so its count can be short.", "Energies are from the Fermi level, and states are counted down to −12 eV. A shell may have gaps between its marks, so its centre is a mean and needn't be a level. Weight in a distant band can pull a mark far out, and the centre too.", "The U lowers the filled states of the shell that it acts on and raises the empty ones, so these figures depend on its size.", "Densities of states are of both spins, and are converged to about 5%, except beside narrow peaks and in dips. Those at the Fermi level are averaged over about 0.1 eV, so beside a steep edge they take in its tail.", "The rest of the states lies in shells that aren't named, such as most elements' outer s, or in no orbital, as between the atoms. Most metals' empty p shells aren't projected on, so their neighbours' counts and shares take in part of that weight.", "The empty d shell of Sr is projected on for the shares, and not for the counts.", "The d shell of Sr is wide enough to take in part of the neighbours' states, so its weight at the Fermi level can be too high.", "The remaining notes are on the crystal's structure and ground state.", "The crystal's structure is within 0.1 Å of space group I4/m.", "r²SCAN+U can choose the wrong magnetic order, or give one to a crystal that really has none.", "With a U, an order of the d orbitals can distort a crystal far more than it really does."], "caution": "The crystal's structure or ground state is in some doubt; see the notes after the results.", "structure": {"cell": {"a": 7.814, "b": 8.009, "c": 5.522, "beta": 134.58}, "sites": [["Sr", "4g", 0, 0.2508, 0], ["Fe", "2c", 0, 0, 0.5], ["Mo", "2d", 0, 0.5, 0.5], ["O", "4h", 0, 0.2521, 0.5], ["O", "4i", 0.2201, 0, 0.4266], ["O", "4i", 0.2873, 0, 0.0046]], "relaxed_in": "r²SCAN+U (U = 2.5 eV on Fe and 2.7 eV on Mo)", "starting_structure": "a measured one from the Crystallography Open Database"}, "values": {"filled_shells": {"Fe 3d": {"electrons_per_atom": 5.7, "centre_eV": -6.97, "lower_mark_eV": -8.4, "upper_mark_eV": -3.0}, "Mo 4d": {"electrons_per_atom": 3.5, "centre_eV": -5.55, "lower_mark_eV": -7.2, "upper_mark_eV": -1.3}, "O 2p": {"electrons_per_atom": 5.1, "centre_eV": -4.2, "lower_mark_eV": -6.7, "upper_mark_eV": -2.5}}, "states_at_the_fermi_level_per_eV_per_atom": 0.1, "mean_states_per_eV_per_atom_in_ranges_from_the_fermi_level": {"−1.5 to 0 eV": 0.067, "−0.3 to 0 eV": 0.11, "0 to 0.3 eV": 0.087, "0 to 1.5 eV": 0.27}, "shares_at_the_fermi_level_percent": {"Mo 4d": 44, "O 2p": 29, "Fe 3d": 22, "Sr 4d": 3, "the rest": 2}, "states_at_the_fermi_level_per_eV_per_atom_of_its_element": {"Sr 4d": 0.014, "Fe 3d": 0.22, "Mo 4d": 0.46, "O 2p": 0.05}}, "ground_state": {"method": "r²SCAN+U", "program": "our DFT code", "energy_above_hull_meV_per_atom": 0, "magnetic_order": "ferrimagnetic"}, "notes_on_the_results": {"notes": ["Within 1.5 eV of the Fermi level the density of states, per eV and atom and averaged over about 0.1 eV, is highest (0.98) at the upper end of that range. Unaveraged, it is under 0.002, as in a gap or a very light band, from about −1.53 to −1.23 eV.", "The remaining notes are on the crystal's structure and ground state.", "An atom of Fe has a shortest bond of 2.01 Å, against 1.86 in the starting structure. So it may have ended in a higher spin state than the real crystal's, and then the structure, moments and gap aren't the real one's.", "The crystal's relaxation began in space group I4/mmm with 10 atoms in the primitive cell, and didn't keep that symmetry.", "The electrons with a U may settle in several states, and this is the lowest that a search found in this cell.", "The crystal comes out as a metal with its U, which suits insulators: a U favours moments, and an order of charges or orbitals that would open a gap can be missed."]}, "run_times": {"this_property": ["Our DFT code, r²SCAN+U single point with density of states, 2 runs (20 atoms, 245 k-points, 1,296-point k-mesh for the density of states, spin-polarised): 2.8 to 3.5 min each on 16 vCPUs (AMD EPYC).", "Of these, the runs added for the analysis of the shells used 44 vCPU-minutes.", "Of these, the runs added for the analysis of the Fermi level used 55 vCPU-minutes."]}}